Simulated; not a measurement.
{"formula": "LiSn2As2", "space_group": "R-3m", "property": "sound speeds, the Debye temperature, and rough estimates of the thermal conductivity", "method": {"name": "Christoffel's equation for sound, starting from the crystal as relaxed in vdW-DF2", "program": "VASP 6.6.1", "run_in": "vdW-DF2", "by_quantity": ["Debye temperature, longitudinal speed of sound, transverse speed of sound: vdW-DF2, from the elastic constants"], "in_general": "The elastic constants, from strained cells in the ground state's own method, give the speeds and the Debye temperature. Cahill's model gives the conductivity of a glass, and Slack's formula a rough one for the crystal, with no scattering calculated and the anharmonicity guessed from Poisson's ratio. In our test on 51 measured crystals, with r²SCAN's elastic constants, Slack's was typically off by a factor of 2.6, either way. The ground state's own program gives the stresses. Our own scripts fit the elastic constants to them, and apply the published formulas.", "caveats": ["The real crystal has Sn in place of some of this Li. This is the ideal LiSn₂As₂."]}, "values": {"longitudinal_sound_speed_of_a_polycrystal_in_km/s": 2.77, "shear_sound_speed_of_a_polycrystal_in_km/s": 1.3, "Debye_mean_of_the_sound_speeds_in_km/s": 1.1, "highest_sound_speed_in_any_direction_in_km/s": 3.78, "lowest_sound_speed_in_any_direction_in_km/s": 0.45, "acoustic_impedance_of_a_polycrystal_in_MRayl": 13.2, "Debye_temperature_from_the_elastic_constants_in_K": 108, "least_lattice_thermal_conductivity_at_300_K_by_Cahill's_model_in_W/(m_K)": 0.32, "lattice_thermal_conductivity_at_300_K_by_Slack's_formula_in_W/(m_K)": null}, "structure": {"cell": {"a": 4.196, "c": 27.12}, "sites": [["Li", "3a", 0, 0, 0], ["Sn", "6c", 0, 0, 0.2187], ["As", "6c", 0, 0, 0.3953]], "relaxed_in": "vdW-DF2", "starting_structure": "a calculated one, made by putting other elements into a structure from the Materials Project or the Crystallography Open Database and relaxing it with the learned potential PET-OMat"}, "notes_on_the_results": {"notes": ["Sound, from the elastic constants by VASP's vdW-DF2: in a polycrystal 2.77 km/s lengthwise and 1.30 in shear, from a bulk modulus of 25.9 GPa, a shear modulus of 8.0 GPa and a density of 4.75 g/cm³. Its acoustic impedance is 13.2 MRayl.", "The three waves' speeds in km/s are 3.76, 2.25 and 0.45 along a; 2.65, 0.59 and 0.59 along c. Over all directions they range from 0.45 to 3.78.", "Debye temperature: 108 K, from a mean speed of 1.10 km/s, which is over the single crystal's directions and weights the slowest waves most.", "Cahill's model gives 0.32 W/(m K) at 300 K for the conductivity that its lattice would have as a glass, which is roughly the least that it could have.", "In vdW-DF2 it is a metal, whose electrons carry and scatter heat, so Slack's estimate is left out."]}, "run_times": {"this_calculation": ["The learned potential PET-OMat, finite-difference Hessian to precondition DFT's relaxation, 4 runs (5 atoms): 8 to 9 s each on 4 vCPUs (AMD EPYC), summing to 34 s.", "VASP, vdW-DF2 relaxation in a fixed cell for the elastic constants, 4 runs (5 atoms, 16×16×16 k-mesh): from 32 min (3 steps) to 1.7 h (4 steps) on 16 vCPUs, summing to 3.8 h.", "Together these used 60 vCPU-hours."]}}